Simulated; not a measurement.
{"formula": "CdInSbTe", "space_group": "R3m", "property": "point defect", "of": {"defect": "O on Sb's site"}, "method": {"name": "r²SCAN+rVV10 supercell at one k-point, searched from several starting structures in PBEsol, corrected for its size, and set against HSE06's band edges", "program": "VASP 6.6.1, with our DFT code for the band edges and the permittivity, and pydefect 0.10.1 for the correction", "known_error": "Twenty donors' levels were 0.15 eV from measured ones on average, but the seven deeper than 0.1 eV were 0.4 off and the worst 1.4; formation energies were 0.5 eV off for Schottky and Frenkel pairs, nearly all in halides, and a like calculation of neutral oxygen vacancies was 0.8 eV off."}, "notes": ["O₂ is taken as no richer than at 1000 K and 1 bar, and all else is at 0 K.", "The remaining notes are on the crystal's structure and ground state.", "The ground state's two gaps alone don't show whether spin–orbit coupling has inverted the bands.", "Without spin–orbit coupling, a narrow gap in r²SCAN+rVV10 of a compound of Sb, Te, Hg or Tl can be too wide as well as too narrow.", "With spin–orbit coupling a gap in r²SCAN+rVV10 is usually too narrow, unless the bands are inverted, so it needn't be nearer the real one than the gap without."], "caution": "Some of these results are doubtful; see the notes after them.", "structure": {"cell": {"a": 4.605, "c": 22.666}, "sites": [["Cd", "3a", 0, 0, 0], ["In", "3a", 0, 0, 0.4961], ["Sb", "3a", 0, 0, 0.123], ["Te", "3a", 0, 0, 0.6217]], "relaxed_in": "r²SCAN+rVV10", "starting_structure": "a calculated one, made by putting other elements into a structure from the Materials Project or the Crystallography Open Database and relaxing it with the learned potential PET-OMat"}, "values": {"host_band_gap_eV": 0.81, "stable_charges": [1, 0, -1], "transition_levels": [{"charges": "+1/0", "above_valence_band_eV": 0.75, "below_conduction_band_eV": 0.06}, {"charges": "0/-1", "above_valence_band_eV": 0.79, "below_conduction_band_eV": 0.03}], "formation_energy_with_fermi_level_at_valence_band_top_eV": {"+1": 1.67, "0": 2.42, "-1": 3.21, "-2": 4.4, "-3": 5.64}, "formation_energy_with_fermi_level_in_mid_gap_eV": 2.08, "growth_for_these_energies": {"favours_the_defect": "most", "chemical_potentials_from_elements_at_0_K_eV": {"O": -3.18, "Sb": -0.4}, "in_equilibrium_with": ["the phases into which the crystal would decompose, in its place", "elemental In", "solid InSb from the Materials Project", "solid In₂O₃ from the Materials Project"]}, "unpaired_electrons": {"+1": 0, "0": 1, "-1": 0}}, "ground_state": {"method": "r²SCAN+rVV10", "program": "our DFT code", "energy_above_hull_meV_per_atom": 17, "magnetic_order": "none"}, "notes_on_the_results": {"notes": ["Charges from +1 to −3 were calculated, in a supercell of 48 atoms whose images lie 12.2 Å apart. There, at one mean-value k-point, away from Γ, VASP relaxed 20 defect structures with PBEsol, and then, with r²SCAN+rVV10, the best at each charge that the defect held. A relaxation stops, often at its first step in the second functional, once it is predicted to gain under 4 meV more in the first or 8 meV in the second, and that gain is counted. One that runs out of steps may have up to 50 meV left. The size correction (after Kumagai and Oba) uses a static permittivity of 13.3 to 13.8 by axis. Across a direct gap of only 0.54 eV that permittivity may be too large, and so the correction too small.", "Aligned by the mean electrostatic potential, HSE06's valence-band top lies 0.15 eV below r²SCAN+rVV10's, and its conduction-band bottom 0.14 eV above r²SCAN+rVV10's, whose gap is 0.52 eV with the supercell's settings. These values leave out spin–orbit coupling, which narrows the ground state's gap by 0.23 eV. Unless it is said below, a deep level stays put while those edges move, so its depth changes by that edge's shift.", "At a charge of +1, it has 3 In at 2.21 Å, where Sb had 1 Cd at 2.79 Å and 3 In at 2.81 Å (of which 1 Cd is now 4.28 Å away), and lies 0.7 Å off the site, and one Cd atom has moved 0.8 Å away from the defect's site. At a charge of 0, with one unpaired electron and 46% of the atoms' spin on three In, one Cd and two Sb, it has 3 In at 2.30 Å and 1 Cd at 2.38 Å, where Sb had 1 Cd at 2.79 Å and 3 In at 2.81 Å. At a charge of −1, it has 3 In at 2.26 to 2.29 Å and 1 Cd at 2.35 Å, where Sb had 1 Cd at 2.79 Å and 3 In at 2.81 Å.", "At a charge of −3 it or the atoms near it can rearrange, but the best such structure that was found misses being stable by 0.80 eV where it comes nearest: it has 3 In at 2.10 to 2.49 Å and 1 Cd at 2.17 Å, where Sb had 1 Cd at 2.79 Å and 3 In at 2.81 Å, and lies 0.9 Å off the site, and 2 In atoms have moved 1.0 Å towards the defect's site.", "These energies put the crystal 17 meV per atom above its competing phases of other formulas, which is within the functional's error, so it is taken as level with them, which narrows the chemical potentials' range or fixes them.", "At a charge of −2, where it isn't stable, the last carriers may be the band's own, which only so small a cell holds near the defect. The level (0/−1) lies inside r²SCAN's own conduction band, and would leave the gap if it moved with that edge to HSE06's. The level (0/−1) lies so near the conduction-band bottom that the charge −1 may not be stable. The charge 0 is stable by only 0.02 eV, which is within this method's error, so it may not be stable at all. Only the nearest neighbours are listed, so longer bonds may be left out."]}, "run_times": {"this_property": ["Our DFT code, r²SCAN single point, 2 runs (4 atoms): 4 s (64 k-points) and 8 s (256 k-points) on 4 vCPUs (Intel Xeon 6975P-C).", "Our DFT code, r²SCAN single point with band energies, 3 runs (4 atoms, 196 k-points): from 5 s (bands at 3 k-points) to 24 s (bands at 98 k-points) on 4 vCPUs, summing to 34 s.", "Our DFT code, HSE06 single point (4 atoms, 108 k-points): 27 s on 16 vCPUs (AMD EPYC).", "Our DFT code, r²SCAN DFPT Γ-point phonons, permittivity and Born charges with their ground state (4 atoms, 256 k-points, further k-points of its own for the field's response): 2.1 min on 4 vCPUs (Intel Xeon 6975P-C).", "pydefect, finite-size charge corrections, 20 runs: 2 to 3 s each on 4 vCPUs (AMD EPYC), summing to 46 s.", "Its runs, timed or not, include those on the perfect crystal, and any on an element, but not those behind its hull of competing phases."]}}